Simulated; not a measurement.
{"formula": "Sr5Cr3O12Cl", "space_group": "P6_3", "property": "magnetic ordering temperature, exchange couplings and magnons", "method": {"name": "r²SCAN+U (U = 1 eV on Cr) fit to collinear orders' energies, with a classical Monte Carlo", "program": "The DFT code and UppASD 6.0.2", "known_error": "On oxides and fluorides with a U it was mostly too low, and came within a quarter of the measured ordering temperature for 7 of 9 in our first test but only 1 of 11 in a second, where it gave 0.1 to 2 times the measured one, and it was far too high for a ferromagnetic iodide."}, "notes": ["These values belong to the calculated collinear order, which may well not be the real one, and another order would have others.", "The couplings are from the energies of collinear orders, with the relaxed crystal held. 17 runs were made, in cells of up to 84 atoms. The k-meshes have 18 to 36 points.", "The Curie–Weiss temperature is much rougher than an ordering temperature, and can have the wrong sign where couplings compete.", "A coupling's neighbours are the number of such pairs that an atom of its first site has, on average.", "With the same couplings, quantum spins S would have mean-field and Curie–Weiss temperatures (S + 1)/S times as large as these classical ones.", "With a U the couplings and magnons may still be too strong. Classical spins order too low, which can hide that in the temperature.", "The remaining notes are on the crystal's structure and ground state.", "r²SCAN+U can choose the wrong magnetic order, or give one to a crystal that really has none."], "caution": "The crystal's structure or ground state is in some doubt; see the notes after the results.", "values": {"curie_temperature_K": 6.2, "mean_field_temperature_K": 7.8, "curie_weiss_temperature_K": 7.8, "model_keeps_the_order": true, "magnon_bandwidth_meV": 6.9, "spin_wave_stiffness_meV_Å2": 21, "exchange_stiffness_pJ_per_m": 0.08, "mean_spins_with_what_they_induce_μB": {"Cr": 1.0}, "chief_couplings": [{"pair": "Cr–Cr", "distance_Å": 4.33, "neighbours": 2, "J_meV": 0.2}, {"pair": "Cr–Cr", "distance_Å": 4.97, "neighbours": 2, "J_meV": -0.02}, {"pair": "Cr–Cr", "distance_Å": 5.39, "neighbours": 2, "J_meV": 0.36}, {"pair": "Cr–Cr", "distance_Å": 5.39, "neighbours": 2, "J_meV": 0.1}, {"pair": "Cr–Cr", "distance_Å": 5.88, "neighbours": 2, "J_meV": 0.14}, {"pair": "Cr–Cr", "distance_Å": 6.85, "neighbours": 2, "J_meV": 0.01}, {"pair": "Cr–Cr", "distance_Å": 7.19, "neighbours": 2, "J_meV": 0.13}, {"pair": "Cr–Cr", "distance_Å": 7.19, "neighbours": 2, "J_meV": 0.04}, {"pair": "Cr–Cr", "distance_Å": 7.32, "neighbours": 2, "J_meV": 0.02}, {"pair": "Cr–Cr", "distance_Å": 8.72, "neighbours": 2, "J_meV": 0.03}]}, "structure": {"cell": {"a": 10.128, "c": 7.32}, "sites": [["Sr", "2b", "1/3", "2/3", 0.0023], ["Sr", "2b", "1/3", "2/3", 0.5], ["Sr", "6c", 0.0032, 0.2537, 0.2502], ["Cr", "6c", 0.0324, 0.4058, 0.7489], ["Cl", "2a", 0, 0, 0.0066], ["O", "6c", 0.094, 0.3527, 0.9349], ["O", "6c", 0.0985, 0.3588, 0.5626], ["O", "6c", 0.1297, 0.6001, 0.7516], ["O", "6c", 0.1612, 0.6821, 0.2508]], "relaxed_in": "r²SCAN+U (U = 1 eV on Cr)", "starting_structure": "a measured one from the Crystallography Open Database"}, "ground_state": {"method": "r²SCAN+U", "program": "dft", "energy_above_hull_meV_per_atom": 0, "magnetic_order": "ferromagnetic", "kind_of_order_is_decided_in_this_method": false}, "notes_on_the_results": {"notes": ["They are fitted to E = −Σ J e·e over pairs of unit vectors, so a positive J favours parallel spins. There are 10 couplings, out to 8.7 Å, which take in those of longer bonds. The fit misses the energies by 0.01 meV per spin, where those energies span 1.7 meV per spin.", "All of one atom's couplings add up to: Cr +2.02 meV.", "In the model this order is stable against every small turn, so no spiral, canting or other order lies lower.", "The magnons are from linear spin-wave theory without anisotropy. Their stiffness is the geometric mean of three principal values that run from 20 to 26 meV Å².", "The remaining notes are on the crystal's structure and ground state.", "The magnetic order is undecided, since the lowest states are too close to rank with confidence.", "In our tests on oxides of tetravalent or pentavalent Cr, so narrow a gap in r²SCAN with a U was typically a quarter of HSE06's. So it may be several times too narrow, though the only one that we could set against measurement was too wide."]}, "run_times": {"this_property": ["r²SCAN+U single point, 17 runs (spin-polarised): from 27 s (42 atoms, 36 k-points) to 2.3 min (84 atoms, 18 k-points) on 16 vCPUs, summing to 24 min.", "UppASD, classical Heisenberg Monte Carlo temperature scan with the model's ground state and spin waves (6 spins and 60 couplings per cell, supercells of some thousands of spins): 20 s on 16 vCPUs (AMD EPYC).", "Together these used 6.4 vCPU-hours."]}}